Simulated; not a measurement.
{"material": "amorphous Zr₅₆Ti₃₃Si₁₁", "nominal_atomic_percent": {"Si": 11.0, "Ti": 33.0, "Zr": 56.0}, "how_its_cells_were_made": "The learned potential PET-MAD-S 1.6 cooled 6 melts of about 100 atoms (starting temperature 2200 to 2500 K) at 24 to 28 K/ps, with its pressure corrected to DFT's, to 45% of their starting temperature, and then to 300 K in a few ps. VASP, in r²SCAN at one k-point, without spin, then relaxed each glass's atoms and volume at 0 K. So fast a quench leaves more disorder than a real glass has, and the composition may really crystallise or unmix.", "cells": 6, "density": {"method": "The volume that VASP's r²SCAN gave after the learned potential's quench.", "known_error": "Against 31 measured amorphous metals it was 3% high on average, and its root-mean-square error in a change was 9%.", "g_per_cm3": 5.75}, "resistivity": {"method": "Calculated by the Kubo–Greenwood formula, in r²SCAN without spin, by our plane-wave PAW DFT code, at 500 eV on a shifted 3×3×3 mesh. The formula's delta function is broadened to a half-width of 0.1 eV at 1/e of its height. The cells' conductivities are averaged over the axes and then over the cells. The structure is VASP's relaxed one, with no thermal motion, so the temperature enters only by the Fermi function. Spin–orbit coupling, localisation beyond the cell, and a real sample's impurities, voids and surfaces are left out.", "known_error": "It narrowly missed our bar on 93 measured amorphous metals with under 40% of Mn, Fe and Co. It was about 10% low on average, and the root-mean-square error of the logarithm was 26% (32% among films), against 53% for one constant. By a split made afterwards, the 71 that are based on transition metals give 21% against 28%, with 83% of clearly different pairs in the right order, where our bar is 85%. All ten that measure over 300 µΩ cm came out at 0.4 to 0.7 of that. Only one of the 93 held nitrogen, and none was a boride or phosphide of an early transition metal.", "numerical_tests": "In tests on other cells, a 4×4×4 mesh moved seven resistivities by −2 to +7%. In PBEsol, 200 atoms moved three glasses' by about 1%, and raised a better conductor's by 19%. Our own sum on VASP's matrix elements agreed within 3% in three cells, in r²SCAN and PBEsol.", "cautions": ["Some of these results are doubtful; see the notes after them."], "at_300_k_microohm_cm": 172.0, "its_standard_error_over_the_cells": 1.0, "by_cell_microohm_cm": {"1": 172.0, "2": 170.0, "3": 171.0, "4": 168.0, "5": 176.0, "6": 173.0}, "at_other_broadenings_microohm_cm": {"0.05 eV": 176.0, "0.2 eV": 167.0, "0.4 eV": 160.0}, "notes_on_the_results": {"cautions": ["In cells 2, 3, 5 and 6, the program found no broadening at which the conductivity is level at 300 K.", "Among the checked alloys that were calculated at 100 to 200 µΩ cm, one constant did as well as this method (22%), so a small difference from another such alloy may not be real."]}}, "thermal_conductivity": {"method": "The electrons' part is from the same Kubo–Greenwood sums, in r²SCAN without spin, by our plane-wave PAW DFT code. The vibrations' part is by the harmonic theory of Allen and Feldman, in r²SCAN without spin, by our plane-wave PAW DFT code. That relaxed the atoms of cells 1 and 2 again, and found the force constants by perturbation theory, at 500 eV and Γ with the levels smeared by 0.2 eV. They were interpolated to 4×4×4 wavevectors, and the theory's delta function was given a standard deviation of 0.52 to 0.53 meV. The structure is frozen at every temperature. Anharmonicity and the long free paths of sound waves are left out.", "known_error": "It failed our check on 17 totals from laboratories, with a root-mean-square error of the logarithm of 44%, against 42% for a guess from one resistivity for all. Without one paper's three Fe–Sn films, whose values are indirect, those are 27 and 39%. By a split made afterwards, the seven non-magnetic ones, all bulk glasses of Zr or Pd, give 9 and 15%, but are too few to judge by. The electrons' part has the resistivity's error. In five non-magnetic glasses the vibrations' part was 0.4 to 0.8 of what the measured total leaves after the Wiedemann–Franz law. Only room temperature was compared.", "total_at_300_k_w_per_m_k": 4.87, "electrons_part_at_300_k_w_per_m_k": 4.28, "their_lorenz_number_v2_per_k2": 2.45e-08, "vibrations_part_at_300_k_w_per_m_k": 0.58, "total_by_temperature_w_per_m_k": {"100 K": 1.89, "150 K": 2.66, "200 K": 3.4, "250 K": 4.13, "300 K": 4.87, "400 K": 6.35, "500 K": 7.85, "600 K": 9.38}}, "thermopower": {"method": "The same Kubo–Greenwood sums, in r²SCAN without spin, by our plane-wave PAW DFT code.", "known_error": "It isn't converged in the mesh or the broadening, and halving or doubling that flipped its sign in about a third of 270 alloys. In three papers' nine glasses, eight of them based on Ca or Ga, its sign was right, and its root-mean-square error was 4 µV/K, against 6 for guessing zero. It didn't follow their changes with composition.", "at_300_k_microvolt_per_k": 2.9, "its_standard_error_over_the_cells": 0.8, "at_other_broadenings_microvolt_per_k": {"0.05 eV": 4.3, "0.2 eV": 1.4}}, "density_of_states": {"method": "Our sums over the same levels, in r²SCAN without spin, by our plane-wave PAW DFT code, each broadened by exp(−x²/s²) with s = 0.15 eV, and counting both spins.", "known_error": "It wasn't checked against measurements. A measured Sommerfeld coefficient is larger than the bare one, by the electrons' coupling to vibrations and spins.", "at_the_fermi_level_per_ev_and_atom": 1.1, "bare_sommerfeld_coefficient_mj_per_k2_and_mole_of_atoms": 2.6, "by_depth_below_the_fermi_level_per_ev_and_atom": {"0.5 eV": 1.31, "1 eV": 1.31, "1.5 eV": 1.11, "2 eV": 0.95, "2.5 eV": 0.71, "3 eV": 0.49, "3.5 eV": 0.42, "4 eV": 0.37, "4.5 eV": 0.23, "5 eV": 0.09, "5.5 eV": 0.0, "6 eV": 0.0, "6.5 eV": 0.0, "7 eV": 0.0, "7.5 eV": 0.0, "8 eV": 0.25}}, "thermodynamics": {"method": "Our harmonic sums over the modes of cells 1 and 2, in r²SCAN without spin, by our plane-wave PAW DFT code, at constant volume and with no part for electrons or spins.", "known_error": "They weren't checked against measurements. They leave out anharmonicity, expansion, the glass transition and the configurational entropy.", "heat_capacity_j_per_g_k": {"100 K": 0.227, "150 K": 0.284, "200 K": 0.312, "250 K": 0.326, "300 K": 0.335, "400 K": 0.344, "500 K": 0.348, "600 K": 0.351}, "vibrational_entropy_at_300_k_j_per_k_and_mole_of_atoms": 34.4, "zero_point_energy_mev_per_atom": 31.0}, "run_times": ["r²SCAN ground state and Kubo–Greenwood sums in our DFT code, 6 runs (100 atoms): 298 to 335 s each on 16 vCPUs (AMD EPYC).", "r²SCAN relaxation, perturbation theory and Allen–Feldman sums in our DFT code, 2 runs (100 atoms): 3,123 to 3,350 s each on 16 vCPUs (AMD EPYC)."]}